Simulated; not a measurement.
{"formula": "Mn6FeIr", "space_group": "P4/mmm", "property": "magnetic moments under pressure", "method": {"name": "r²SCAN, from cells of slightly less and more volume with the shape and atoms relaxed, at 0 K", "program": "dft", "known_error": "In our tests of r²SCAN on three strongly magnetic metals, the net moment's fall with pressure was within 12% of the measured one in two of them, but three times too small in YFe₂, and in 29 crystals whose d ln m/d ln V was 1 or more, another meta-GGA found no magnetic order in half, and typically differed by a factor of two in the rest."}, "notes": ["r²SCAN can give V, Cr or Mn moments that are too large, or that the real metal lacks, and may then make it far too soft. In one test, on ten metals in which a third or more of the atoms were of those elements and had at least 1 μB, three bulk moduli were 24 to 43% below the measured ones, and the rest within 18%.", "The values leave out spin–orbit coupling.", "The remaining notes are on the crystal's structure and ground state.", "r²SCAN puts the magnetic metals Cr, Fe and Co too low in energy beside many of their compounds, so one that has been made can seem unstable, most of all where that element is among its competing phases.", "A non-collinear magnetic order, of which none was calculated, may be lower.", "r²SCAN can give a metal moments that are too large, or that the real one lacks, and can choose the wrong order.", "r²SCAN's large moments on Mn made several metals' volumes over 5% too large in our tests."], "caution": "The crystal's structure or ground state is in some doubt; see the notes after the results.", "structure": {"cell": {"a": 5.316, "c": 3.861}, "sites": [["Mn", "2e", 0, 0.5, 0.5], ["Mn", "4j", 0.2502, 0.2502, 0], ["Fe", "1b", 0, 0, 0.5], ["Ir", "1d", 0.5, 0.5, 0.5]], "relaxed_in": "r²SCAN", "starting_structure": "a calculated one from the Alexandria database"}, "values": {"log_moment_slope_with_log_volume": 0.67, "hydrostatic_bulk_modulus_GPa": 123}, "ground_state": {"method": "r²SCAN", "program": "dft", "energy_above_hull_meV_per_atom": 23, "magnetic_order": "ferrimagnetic"}, "notes_on_the_results": {"notes": ["With 2% less and more volume (steps of 0.02 in ln V), and the shape and atoms relaxed, in the same magnetic order, the pressure changes by +2.60 and −2.33 GPa, which is a bulk modulus of 123 GPa. Each 1% of volume changes a by 0.33% and c by 0.35%.", "The integral of the spin density's size, which is 3.19 μB per atom, changes by −1.34% when squeezed and by +1.34% when stretched, so d ln m/d ln V is 0.67. The net moment changes by −0.039 and +0.060 μB per formula unit.", "The remaining notes are on the crystal's structure and ground state.", "In its magnetic order, a distortion strains the crystal by up to 2.6% and shifts atoms by up to 0.03 Å, which is averaged out in the structure that is given."]}, "run_times": {"this_property": ["r²SCAN relaxation in a fixed cell, 8 runs (8 atoms, 784 k-points, spin-polarised): from 11 s (1 step) to 31 s (3 steps) on 16 vCPUs (AMD EPYC), summing to 2.8 min."]}}